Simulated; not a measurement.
{"formula": "NiTiTeO6", "space_group": "P-31c", "property": "phonon spectrum", "method": {"name": "harmonic phonons by finite displacements in r²SCAN+U", "program": "The DFT code for the forces and phonopy 4.13 for the interpolation, with our own scripts for the force constants and sums", "known_error": "In our tests of r²SCAN on magnetic insulators, mostly with a U, the highest optical frequency at Γ, without any longitudinal shift, was typically 1% from the measured one and at worst 35% (17 crystals), and the entropy, which lacks the spins' part, up to 22% too low (4)."}, "notes": ["The force constants are from frozen waves at 4 distinct wavevectors, on a superlattice that is at least 10 Å across.", "The LO–TO splitting is from Born charges and ε∞ found by perturbation theory with PBEsol+U, on the crystal as relaxed in PBEsol+U, with a U of 6.2 eV on Ni, so the longitudinal modes and the highest frequency are less sure than the rest.", "The optical frequencies at Γ are without the shift of the longitudinal modes.", "The sums over the modes are given whether or not the crystal survives to each temperature, and leave out anharmonicity, thermal expansion and the spins' part.", "An instability between the calculated wavevectors could be missed, as could a weak one to a uniform strain.", "The Debye temperature is that of a Debye spectrum with the same mean frequency, and can lie far from the usual one, which rests on the sound waves.", "The dispersion's lines are in the reciprocal axes of the conventional cell, and run from Γ up to the wave that doubles the primitive cell. A point with * is interpolated, which is least sure for the lowest branches, and can make a real mode imaginary. At ζ = 0 the longitudinal modes have their shift for that direction.", "The values leave out spin–orbit coupling.", "The remaining notes are on the crystal's structure and ground state.", "In our tests on oxides of divalent Mn or Ni, the gap in r²SCAN with a U was mostly too narrow, by up to 1.8 eV.", "r²SCAN+U can choose the wrong magnetic order, or give one to a crystal that really has none."], "structure": {"cell": {"a": 5.072, "c": 8.847}, "sites": [["Ni", "2b", 0, 0, 0], ["Ti", "2c", "1/3", "2/3", 0.25], ["Te", "2d", "2/3", "1/3", 0.25], ["O", "12i", 0.0059, 0.3554, 0.6324]], "relaxed_in": "r²SCAN+U (U = 2.4 eV on Ni and 1.4 eV on Ti)", "starting_structure": "a calculated one from the Alexandria database"}, "values": {"has_imaginary_modes": false, "highest_frequency_cm-1": 727, "optical_frequencies_at_gamma_cm-1": [92, 92, 99, 116, 163, 163, 166, 192, 193, 193, 209, 244, 244, 279, 294, 294, 325, 328, 328, 345, 345, 371, 371, 375, 375, 379, 412, 463, 463, 476, 476, 505, 505, 516, 516, 517, 528, 581, 581, 588, 588, 604, 653, 655, 657, 657, 670, 670, 678, 680, 725], "highest_longitudinal_frequency_at_gamma_cm-1": 726, "frequencies_at_zone_boundary_cm-1": {"A": [59, 59, 59, 59, 98, 98, 124, 124, 181, 181, 181, 181, 227, 227, 266, 266, 266, 266, 298, 298, 339, 339, 339, 339, 373, 373, 373, 373, 399, 399, 470, 470, 470, 470, 512, 512, 512, 512, 540, 540, 583, 583, 583, 583, 656, 656, 664, 664, 664, 664, 677, 677, 721, 721], "M": [100, 104, 109, 119, 120, 148, 156, 157, 159, 175, 179, 200, 204, 214, 242, 257, 258, 276, 283, 302, 322, 324, 331, 333, 346, 365, 367, 370, 412, 434, 454, 471, 498, 505, 508, 509, 530, 538, 561, 575, 597, 601, 608, 610, 618, 631, 656, 666, 668, 681, 687, 695, 695, 726], "L": [104, 104, 119, 119, 123, 123, 165, 165, 171, 171, 180, 180, 207, 207, 244, 244, 274, 274, 293, 293, 324, 324, 333, 333, 353, 353, 365, 365, 424, 424, 463, 463, 500, 500, 509, 509, 543, 543, 566, 566, 585, 585, 608, 608, 641, 641, 652, 652, 682, 682, 688, 688, 709, 709]}, "dispersion_cm-1": {"(ζ, 0, 0)": {"ζ = 0": [0, 0, 0, 92, 92, 99, 116, 163, 165, 166, 192, 193, 196, 209, 244, 244, 279, 294, 294, 325, 328, 345, 345, 369, 371, 375, 375, 379, 387, 412, 463, 476, 476, 503, 505, 505, 516, 517, 528, 581, 581, 581, 588, 604, 653, 655, 657, 657, 658, 670, 678, 680, 725, 726], "ζ = 1/4*": [59, 68, 98, 112, 125, 134, 136, 139, 168, 177, 177, 186, 194, 196, 243, 257, 265, 279, 293, 314, 335, 338, 340, 350, 358, 369, 372, 380, 409, 421, 454, 471, 491, 501, 507, 513, 525, 528, 536, 579, 589, 592, 597, 603, 634, 653, 659, 663, 665, 670, 683, 688, 707, 726], "ζ = 1/2": [100, 104, 109, 119, 120, 148, 156, 157, 159, 175, 179, 200, 204, 214, 242, 257, 258, 276, 283, 302, 322, 324, 331, 333, 346, 365, 367, 370, 412, 434, 454, 471, 498, 505, 508, 509, 530, 538, 561, 575, 597, 601, 608, 610, 618, 631, 656, 666, 668, 681, 687, 695, 695, 726]}, "(ζ, ζ, 0)": {"ζ = 0": [0, 0, 0, 92, 92, 99, 116, 163, 165, 166, 192, 193, 196, 209, 244, 244, 279, 294, 294, 325, 328, 345, 345, 369, 371, 375, 375, 379, 387, 412, 463, 476, 476, 503, 505, 505, 516, 517, 528, 581, 581, 581, 588, 604, 653, 655, 657, 657, 658, 670, 678, 680, 725, 726], "ζ = 1/3*": [124, 124, 126, 127, 128, 128, 152, 152, 162, 167, 192, 192, 210, 210, 236, 259, 259, 269, 293, 293, 313, 313, 342, 342, 353, 360, 360, 366, 413, 431, 456, 470, 481, 481, 526, 526, 534, 535, 572, 572, 602, 602, 605, 613, 617, 617, 653, 653, 686, 686, 696, 696, 697, 715], "ζ = 1/2": [100, 104, 109, 119, 120, 148, 156, 157, 159, 175, 179, 200, 204, 214, 242, 257, 258, 276, 283, 302, 322, 324, 331, 333, 346, 365, 367, 370, 412, 434, 454, 471, 498, 505, 508, 509, 530, 538, 561, 575, 597, 601, 608, 610, 618, 631, 656, 666, 668, 681, 687, 695, 695, 726]}, "(0, 0, ζ)": {"ζ = 0": [0, 0, 0, 92, 92, 99, 130, 163, 163, 166, 193, 193, 209, 232, 244, 244, 279, 294, 294, 325, 328, 328, 345, 345, 371, 371, 375, 375, 379, 412, 463, 463, 476, 476, 505, 505, 516, 516, 528, 553, 581, 581, 588, 588, 653, 655, 657, 657, 670, 670, 678, 680, 704, 725], "ζ = 1/4*": [30, 30, 54, 82, 82, 103, 127, 148, 169, 169, 190, 190, 217, 231, 250, 250, 284, 284, 284, 316, 332, 332, 344, 344, 371, 371, 374, 374, 386, 409, 465, 465, 474, 474, 507, 507, 515, 515, 531, 549, 581, 581, 586, 586, 655, 656, 659, 659, 669, 669, 676, 679, 711, 725], "ζ = 1/2": [59, 59, 59, 59, 98, 98, 124, 124, 181, 181, 181, 181, 227, 227, 266, 266, 266, 266, 298, 298, 339, 339, 339, 339, 373, 373, 373, 373, 399, 399, 470, 470, 470, 470, 512, 512, 512, 512, 540, 540, 583, 583, 583, 583, 656, 656, 664, 664, 664, 664, 677, 677, 721, 721]}}, "density_of_states": {"bin_width_cm-1": 40, "percent_of_modes": [0, 1, 6, 7, 10, 3, 6, 5, 9, 6, 4, 4, 7, 6, 7, 4, 9, 7, 1]}, "mean_frequency_cm-1": 400, "mean_frequency_by_element_cm-1": {"Ni": 177, "Ti": 310, "Te": 248, "O": 477}, "debye_temperature_of_the_mean_frequency_K": 767, "widest_gap_cm-1": 16, "branch_groups": [{"branches": 30, "range_cm-1": [0, 437], "kinetic_energy_percent": {"O": 48, "Ni": 20, "Te": 16, "Ti": 16}}, {"branches": 24, "range_cm-1": [453, 727], "kinetic_energy_percent": {"O": 90}}], "zero_point_energy_meV_per_atom": 74.3, "vibrational_free_energy_meV_per_atom": {"50 K": 74, "100 K": 73, "200 K": 66, "298 K": 52, "600 K": -24, "1000 K": -180}, "vibrational_entropy_J_per_K_mol_atoms": {"50 K": 0.8, "100 K": 3.5, "200 K": 10.3, "298 K": 16.6, "600 K": 31.1, "1000 K": 43.2}, "isochoric_heat_capacity_J_per_K_mol_atoms": {"50 K": 2.1, "100 K": 6.3, "200 K": 13.6, "298 K": 18.0, "600 K": 22.8, "1000 K": 24.1}, "isochoric_specific_heat_at_298_K_J_per_g_K": 0.492, "mean_on_site_force_constant_N_per_m": {"Ni": 121, "Ti": 350, "Te": 732, "O": 240}, "rms_displacement_along_one_axis_at_298_K_Å": {"Ni": 0.074, "Ti": 0.072, "Te": 0.059, "O": 0.073}, "rms_displacement_along_one_axis_at_0_K_Å": {"Ni": 0.042, "Ti": 0.041, "Te": 0.029, "O": 0.052}, "rms_displacement_by_axis_at_298_K_Å": {"Ni": {"c": 0.074, "perpendicular to c": 0.074}, "Ti": {"c": 0.088, "perpendicular to c": 0.062}, "Te": {"c": 0.064, "perpendicular to c": 0.055}, "O": {"c": 0.075, "perpendicular to c": 0.072}}}, "ground_state": {"method": "r²SCAN+U", "program": "dft", "energy_above_hull_meV_per_atom": 56, "magnetic_order": "antiferromagnetic"}, "notes_on_the_results": {"notes": ["The zone's boundary is listed only where a wave doubles the cell. The softest mode there has 42% of its kinetic energy on Te, 29% on O, 16% on Ti and 13% on Ni, and moves the atoms mostly perpendicular to c.", "The forces are those of its calculated antiferromagnetic order at 0 K."]}, "run_times": {"this_property": ["r²SCAN+U single point (18 atoms, 96 k-points, spin-polarised): 29 s on 4 vCPUs (AMD EPYC).", "r²SCAN+U single point, 47 runs (spin-polarised): from 15 s (18 atoms, 96 k-points) to 67 s (36 atoms, 48 k-points) on 16 vCPUs (AMD EPYC), summing to 33 min.", "PBEsol+U single point, 2 runs (18 atoms, spin-polarised): 10 s (48 k-points) and 41 s (320 k-points) on 4 vCPUs (AMD EPYC).", "PBEsol+U relaxation (18 atoms, 48 k-points, spin-polarised, 5 steps): 10 s on 4 vCPUs (Intel Xeon 6975P-C).", "PBEsol+U single point with band energies, 2 runs (18 atoms, 320 k-points, spin-polarised): 28 s (bands at 72 k-points) and 59 s (bands at 42 k-points) on 4 vCPUs.", "PBEsol+U single point with band energies (18 atoms, 320 k-points, bands at 46 k-points, spin-polarised): 17 s on 16 vCPUs (AMD EPYC).", "PBEsol+U DFPT permittivity and Born charges with their ground state (18 atoms, 75 k-points, 144-point k-mesh for the field's response in a reduced basis, spin-polarised): 2.3 min on 16 vCPUs (AMD EPYC).", "phonopy, phonon spectrum and thermal properties from given force constants (18 atoms): 15 s on 4 vCPUs (Intel Xeon).", "phonopy, phonon density of states from given force constants (18 atoms): 7 s on 4 vCPUs (Intel Xeon).", "phonopy, phonon dispersion from given force constants (18 atoms): 1 s on 4 vCPUs (Intel Xeon).", "Together these used 9.6 vCPU-hours."]}}